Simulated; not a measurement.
{"material": "SrHf₀.₂₅Ti₀.₇₅O₃/BiScO₃ on BiScO₃(001)", "family": "junctions of perovskite oxides", "design": {"substrate": "BiScO3", "face": "001", "first": "SrHf0.25Ti0.75O3", "second": "BiScO3"}, "junction": "SrHf₀.₂₅Ti₀.₇₅O₃/BiScO₃ on BiScO₃(001)", "structure": "perovskite", "substrate": "BiScO₃", "face": "(001)", "method": {"program": "dft", "version": "0.2.0 for most permittivities and relaxations of superlattices", "settings": "PAW at 520 eV. Each layer is relaxed in r²SCAN as a strained bulk crystal. Its band edges are those of a dielectric-dependent hybrid, which is PBE0 with its share of exact exchange set once to the inverse of the layer's electronic permittivity in r²SCAN. r²SCAN adds the shifts from a finer k-mesh and from spin–orbit coupling. The potentials at the atoms of an r²SCAN superlattice line up the two layers, whose middles are held while the interfaces relax, and the barriers are the mean of its two interfaces'."}, "check_against_measurements": {"summary": "The barrier for holes was compared with five measured junctions (Schafranek et al., 2011; Treske et al., 2015; Baniecki et al., 2017; Kim et al., 2019; Hoffmann et al., 2026), which are too few for a verdict. Two of the five are photoemission values that their authors think 0.3 and 0.4 eV too small, and two more junctions were left out since laboratories disagree. Its mean error was 0.58 eV in a value, more than the measured values' mean size of 0.34 eV, and 0.43 eV in a change between two junctions, which beats predicting no change (0.73 eV) only through one of the five. Two barriers calculated as 1.1 eV were measured as 0.16 and 0.30 eV, and one calculated as −0.54 eV as 0.15 eV. HSE06, which hadn't been chosen beforehand, did better on the same five, with 0.37 eV in a value and 0.16 eV in a change. The barrier for electrons did worse than predicting no change, with a mean error of 1.2 eV on six junctions, whose values were derived from valence offsets and gaps, or from tunnelling fits that their authors call underestimates (Kim et al., 2017 and 2019; Cho et al., 2021). Alloys and the gaps are unchecked.", "properties": {"barrier for holes": {"bar": "missed, with too few cases, an error in a change of 0.43 eV, against a bar of 0.35 and 0.73 for predicting no change, and an error in a value of 0.58 eV, against a bar of 0.17", "least_change_taken_as_resolved": "0.75 eV"}}, "failed": {"barrier for electrons": "an error in a change of 0.83 eV, against a bar of 0.13 and 0.27 for predicting no change"}}, "warnings": "An alloy is one small ordered cell, the interfaces are undoped, and the atoms don't vibrate. Whether a layer could be grown, or would relax its strain, separate or take another structure, is untested. Each bulk layer keeps a centre of inversion, so a ferroelectric is calculated unpolarised. The superlattice's free planes can polarise. In five junctions with a titanate, barring their moves in the plane changed the r²SCAN line-up by up to 0.05 eV. Relaxed in the DFT code's r²SCAN, eleven alloys' lattice constants lay from 0.1% below to 0.8% above the interpolated ones, so an alloy's strains can be out by that much. Two B cations in equal amounts are in rock-salt order, whose gap may be far from a random alloy's. The layers share an AO plane at one interface and a BO₂ plane at the other, and the barriers are the mean of the two. Those planes leave no charge even where the cations' valences differ, so any electron gas is left out.", "definitions": "The barrier for electrons is the second layer's conduction edge less the first's, and that for holes is the first's valence edge less the second's. Of the four methods, the last is the result, and the only one that the check against measurements speaks of. The substrate only sets the lattice in the plane. Strain is positive under tension, against a lattice that in an alloy is interpolated linearly between calculated ones.", "barriers_from_the_first_layer_into_the_second_eV": {"r²SCAN": {"electrons": 1.369, "holes": -0.491}, "HSE06": {"electrons": 1.154, "holes": -0.751}, "dielectric-dependent hybrid": {"electrons": 1.098, "holes": -0.805}, "that hybrid with spin–orbit coupling": {"electrons": 0.576, "holes": -0.776}}, "calculated_alignment": "staggered (type II)", "layers": [{"material": "SrHf₀.₂₅Ti₀.₇₅O₃", "is_an_ordered_model_of_an_alloy": true, "strains_along_the_cell_vectors_in_the_plane_percent": [1.95, 1.95], "principal_strains_in_the_plane_percent": [1.95, 1.95], "strain_along_the_growth_percent": -1.01, "mean_bonds_A": {"Hf–O": 2.067, "Ti–O": 1.985}, "mean_B_O_B_angles_degrees": {"in the plane": 169.2, "across the plane": 166.2}, "electronic_permittivity_r2scan": 5.21, "share_of_exact_exchange": 0.192, "orbitals_of_the_edges_r2scan": {"valence": {"O 2p": 0.993}, "conduction": {"O 2p": 0.009, "Ti 3d": 0.988}}, "gap_eV": {"r²SCAN": 2.369, "HSE06": 3.477, "dielectric-dependent hybrid": 3.689, "that hybrid with spin–orbit coupling": 3.689}, "structure_before_relaxing_A": {"symbols": ["O", "O", "O", "O", "O", "O", "O", "O", "O", "O", "O", "O", "Hf", "Ti", "Ti", "Ti", "Sr", "Sr", "Sr", "Sr"], "cell": [[5.697, 0.0, 0.0], [0.0, 5.697, 0.0], [0.0, 0.0, 7.810937]], "positions": [[1.281825, 1.566675, -0.195289], [4.130325, 1.281825, 0.195289], [1.566675, 4.415175, -0.195289], [4.415175, 4.130325, 0.195289], [0.284827, 0.0, 1.952734], [2.563673, 2.8485, 1.952734], [1.281825, 1.566675, 4.100757], [4.130325, 1.281825, 3.71018], [1.566675, 4.415175, 4.100757], [4.415175, 4.130325, 3.71018], [-0.284827, 0.0, 5.858203], [3.133327, 2.8485, 5.858203], [0.0, 0.0, 0.0], [2.8485, 2.8485, 0.0], [0.0, 0.0, 3.905468], [2.8485, 2.8485, 3.905468], [2.8485, 0.0, 1.952734], [0.0, 2.8485, 1.952734], [2.8485, 0.0, 5.858203], [0.0, 2.8485, 5.858203]]}, "structure_after_relaxing_A": {"symbols": ["O", "O", "O", "O", "O", "O", "O", "O", "O", "O", "O", "O", "Hf", "Ti", "Ti", "Ti", "Sr", "Sr", "Sr", "Sr"], "cell": [[5.697, 0.0, 0.0], [0.0, 5.697, 0.0], [0.002111, -0.014625, 7.822065]], "positions": [[1.358541, 1.554204, 7.650036], [4.127262, 1.354636, 0.16513], [1.571849, 4.327739, 7.656935], [4.34057, 4.128172, 0.172029], [0.246656, 0.010843, 2.024342], [2.623077, 2.85383, 1.973153], [1.427658, 1.418938, 4.068873], [4.273641, 1.419643, 3.758172], [1.42547, 4.262733, 4.063893], [4.271452, 4.263437, 3.753192], [5.452455, -0.025468, 5.797723], [3.076034, 2.828545, 5.848912], [0.0, -0.0, 0.0], [2.8485, 2.8485, 0.0], [0.001055, -0.007312, 3.911032], [2.849555, 2.841188, 3.911032], [2.84887, -0.033552, 2.009322], [-0.00038, 2.820959, 2.010938], [2.850241, 0.018927, 5.812742], [0.002491, 2.861417, 5.811127]]}}, {"material": "BiScO₃", "is_an_ordered_model_of_an_alloy": false, "strains_along_the_cell_vectors_in_the_plane_percent": [0.0, 0.0], "principal_strains_in_the_plane_percent": [0.0, 0.0], "strain_along_the_growth_percent": -0.16, "mean_bonds_A": {"Sc–O": 2.121}, "mean_B_O_B_angles_degrees": {"in the plane": 143.6, "across the plane": 142.8}, "electronic_permittivity_r2scan": 6.05, "share_of_exact_exchange": 0.165, "orbitals_of_the_edges_r2scan": {"valence": {"O 2p": 0.789, "Sc 4s": 0.006, "Sc 3d": 0.02, "Bi 6s": 0.156, "Bi 6p": 0.023}, "conduction": {"O 2s": 0.134, "O 2p": 0.118, "Sc 3s": 0.005, "Sc 4s": 0.014, "Sc 3d": 0.204, "Bi 6p": 0.523}}, "gap_eV": {"r²SCAN": 3.247, "HSE06": 3.88, "dielectric-dependent hybrid": 3.983, "that hybrid with spin–orbit coupling": 3.488}, "structure_before_relaxing_A": {"symbols": ["O", "O", "O", "O", "O", "O", "O", "O", "O", "O", "O", "O", "Sc", "Sc", "Sc", "Sc", "Bi", "Bi", "Bi", "Bi"], "cell": [[5.697, 0.0, 0.0], [0.0, 5.697, 0.0], [0.0, 0.0, 8.057]], "positions": [[1.281825, 1.566675, -0.201419], [4.130325, 1.281825, 0.201419], [1.566675, 4.415175, -0.201419], [4.415175, 4.130325, 0.201419], [0.284858, 0.0, 2.01425], [2.563642, 2.8485, 2.01425], [1.281825, 1.566675, 4.229919], [4.130325, 1.281825, 3.827081], [1.566675, 4.415175, 4.229919], [4.415175, 4.130325, 3.827081], [-0.284858, 0.0, 6.04275], [3.133358, 2.8485, 6.04275], [0.0, 0.0, 0.0], [2.8485, 2.8485, 0.0], [0.0, 0.0, 4.0285], [2.8485, 2.8485, 4.0285], [2.8485, 0.0, 2.01425], [0.0, 2.8485, 2.01425], [2.8485, 0.0, 6.04275], [0.0, 2.8485, 6.04275]]}, "structure_after_relaxing_A": {"symbols": ["O", "O", "O", "O", "O", "O", "O", "O", "O", "O", "O", "O", "Sc", "Sc", "Sc", "Sc", "Bi", "Bi", "Bi", "Bi"], "cell": [[5.697, 0.0, 0.0], [0.0, 5.697, 0.0], [0.0, 0.0, 8.04404]], "positions": [[1.068985, 1.7568, 7.595729], [3.917485, 1.0917, 0.448311], [1.779515, 4.6053, 7.595729], [4.628015, 3.9402, 0.448311], [0.65418, 0.176827, 2.01101], [2.19432, 3.025327, 2.01101], [1.068985, 1.7568, 4.470331], [3.917485, 1.0917, 3.573709], [1.779515, 4.6053, 4.470331], [4.628015, 3.9402, 3.573709], [5.04282, -0.176827, 6.03303], [3.50268, 2.671673, 6.03303], [0.0, -0.0, -0.0], [2.8485, 2.8485, -0.0], [0.0, -0.0, 4.02202], [2.8485, 2.8485, 4.02202], [2.891847, -0.20082, 2.01101], [-0.043347, 2.64768, 2.01101], [2.805153, 0.20082, 6.03303], [0.043347, 3.04932, 6.03303]]}}], "superlattice": {"thicknesses_A": {"BiScO₃": 22.1, "SrHf₀.₂₅Ti₀.₇₅O₃": 25.4}, "atoms_held": [1, 3, 6, 8, 11, 14, 17, 20, 23, 26, 29, 31, 34, 36, 39, 42, 45, 48, 51, 53, 56, 59, 63, 66, 70, 73, 76, 79, 82, 85, 89, 92, 95, 98, 102, 105, 108, 111, 115, 118], "structure_before_relaxing_A": {"symbols": ["O", "O", "O", "O", "O", "O", "O", "O", "O", "O", "O", "O", "O", "O", "O", "O", "O", "O", "O", "O", "O", "O", "O", "O", "O", "O", "O", "O", "O", "O", "O", "O", "O", "Sc", "Sc", "Sc", "Sc", "Sc", "Sc", "Sc", "Sc", "Sc", "Sc", "Sc", "Bi", "Bi", "Bi", "Bi", "Bi", "Bi", "Bi", "Bi", "Bi", "Bi", "Bi", "O", "O", "O", "O", "O", "O", "O", "O", "O", "O", "O", "O", "O", "O", "O", "O", "O", "O", "O", "O", "O", "O", "O", "O", "O", "O", "O", "O", "O", "O", "O", "O", "O", "O", "O", "O", "O", "O", "O", "Hf", "Hf", "Hf", "Ti", "Ti", "Ti", "Ti", "Ti", "Ti", "Ti", "Ti", "Ti", "Ti", "Sr", "Sr", "Sr", "Sr", "Sr", "Sr", "Sr", "Sr", "Sr", "Sr", "Sr", "Sr", "Sr"], "cell": [[5.697, 0.0, 0.0], [0.0, 5.697, 0.0], [0.006861, -0.047531, 47.542821]], "positions": [[1.075846, 1.709269, 47.09451], [1.068985, 1.7568, 7.595729], [1.068985, 1.7568, 15.639769], [3.917485, 1.0917, 8.492351], [3.917485, 1.0917, 16.536391], [1.786376, 4.557769, 47.09451], [1.779515, 4.6053, 7.595729], [1.779515, 4.6053, 15.639769], [4.628015, 3.9402, 8.492351], [4.628015, 3.9402, 16.536391], [0.65418, 0.176827, 2.01101], [0.65418, 0.176827, 10.05505], [0.65418, 0.176827, 18.09909], [2.19432, 3.025327, 2.01101], [2.19432, 3.025327, 10.05505], [2.19432, 3.025327, 18.09909], [1.068985, 1.7568, 4.470331], [1.068985, 1.7568, 12.514371], [1.068985, 1.7568, 20.558411], [3.917485, 1.0917, 3.573709], [3.917485, 1.0917, 11.617749], [3.917485, 1.0917, 19.661789], [1.779515, 4.6053, 4.470331], [1.779515, 4.6053, 12.514371], [1.779515, 4.6053, 20.558411], [4.628015, 3.9402, 3.573709], [4.628015, 3.9402, 11.617749], [4.628015, 3.9402, 19.661789], [5.04282, 5.520173, 6.03303], [5.04282, 5.520173, 14.07707], [3.50268, 2.671673, 6.03303], [3.50268, 2.671673, 14.07707], [3.50268, 2.671673, 22.12111], [0.0, 0.0, 0.0], [5.697, 0.0, 8.04404], [5.697, 0.0, 16.08808], [2.8485, 2.8485, 8.04404], [2.8485, 2.8485, 16.08808], [5.697, 0.0, 4.02202], [5.697, 0.0, 12.06606], [5.697, 0.0, 20.1101], [2.8485, 2.8485, 4.02202], [2.8485, 2.8485, 12.06606], [2.8485, 2.8485, 20.1101], [2.891847, 5.49618, 2.01101], [2.891847, 5.49618, 10.05505], [2.891847, 5.49618, 18.09909], [5.653653, 2.64768, 2.01101], [5.653653, 2.64768, 10.05505], [5.653653, 2.64768, 18.09909], [2.805153, 0.20082, 6.03303], [2.805153, 0.20082, 14.07707], [0.043347, 3.04932, 6.03303], [0.043347, 3.04932, 14.07707], [0.043347, 3.04932, 22.12111], [1.356958, 1.565173, 23.904597], [1.359069, 1.550548, 31.726662], [1.36118, 1.535923, 39.548727], [4.12779, 1.35098, 24.241756], [4.129901, 1.336355, 32.063821], [4.132012, 1.32173, 39.885886], [4.127262, 1.354636, 0.16513], [1.570266, 4.338708, 23.911496], [1.572377, 4.324083, 31.733561], [1.574488, 4.309458, 39.555626], [4.341098, 4.124516, 24.248655], [4.343209, 4.109891, 32.07072], [4.34532, 4.095266, 39.892785], [4.34057, 4.128172, 0.172029], [0.247184, 0.007187, 26.100968], [0.249295, -0.007438, 33.923033], [0.251406, -0.022063, 41.745098], [2.623605, 2.850174, 26.049779], [2.625716, 2.835549, 33.871844], [2.627827, 2.820924, 41.693909], [1.428186, 1.415282, 28.145499], [1.430297, 1.400657, 35.967564], [1.432408, 1.386032, 43.789629], [4.274169, 1.415987, 27.834798], [4.27628, 1.401362, 35.656863], [4.278391, 1.386737, 43.478928], [1.425998, 4.259077, 28.140519], [1.428109, 4.244452, 35.962584], [1.43022, 4.229827, 43.784649], [4.27198, 4.259781, 27.829818], [4.274091, 4.245156, 35.651883], [4.276202, 4.230531, 43.473948], [5.450872, -0.014499, 22.052284], [5.452983, -0.029124, 29.874349], [5.455094, 5.653251, 37.696414], [5.457205, 5.638626, 45.518479], [3.076562, 2.824889, 29.925538], [3.078673, 2.810264, 37.747603], [3.080784, 2.795639, 45.569668], [5.697528, -0.003656, 24.076626], [5.699639, -0.018281, 31.898691], [5.70175, -0.032906, 39.720756], [2.849028, 2.844844, 24.076626], [2.851139, 2.830219, 31.898691], [2.85325, 2.815594, 39.720756], [2.8485, 2.8485, 0.0], [5.698583, -0.010968, 27.987658], [5.700694, -0.025593, 35.809723], [5.702805, -0.040218, 43.631788], [2.850083, 2.837532, 27.987658], [2.852194, 2.822907, 35.809723], [2.854305, 2.808282, 43.631788], [2.849398, 5.659792, 26.085948], [2.851509, 5.645167, 33.908013], [2.85362, 5.630542, 41.730078], [5.697148, 2.817303, 26.087564], [5.699259, 2.802678, 33.909629], [5.70137, 2.788053, 41.731694], [2.848658, 0.029896, 22.067303], [2.850769, 0.015271, 29.889368], [2.85288, 0.000646, 37.711433], [2.854991, -0.013979, 45.533498], [5.700019, 2.857761, 29.887753], [5.70213, 2.843136, 37.709818], [0.007241, 2.828511, 45.531883]]}, "structure_after_relaxing_A": {"symbols": ["O", "O", "O", "O", "O", "O", "O", "O", "O", "O", "O", "O", "O", "O", "O", "O", "O", "O", "O", "O", "O", "O", "O", "O", "O", "O", "O", "O", "O", "O", "O", "O", "O", "Sc", "Sc", "Sc", "Sc", "Sc", "Sc", "Sc", "Sc", "Sc", "Sc", "Sc", "Bi", "Bi", "Bi", "Bi", "Bi", "Bi", "Bi", "Bi", "Bi", "Bi", "Bi", "O", "O", "O", "O", "O", "O", "O", "O", "O", "O", "O", "O", "O", "O", "O", "O", "O", "O", "O", "O", "O", "O", "O", "O", "O", "O", "O", "O", "O", "O", "O", "O", "O", "O", "O", "O", "O", "O", "O", "Hf", "Hf", "Hf", "Ti", "Ti", "Ti", "Ti", "Ti", "Ti", "Ti", "Ti", "Ti", "Ti", "Sr", "Sr", "Sr", "Sr", "Sr", "Sr", "Sr", "Sr", "Sr", "Sr", "Sr", "Sr", "Sr"], "cell": [[5.697, 0.0, 0.0], [0.0, 5.697, 0.0], [0.006861, -0.047531, 47.542821]], "positions": [[1.320327, 1.665897, 47.248446], [1.068985, 1.7568, 7.595729], [1.048392, 1.768273, 15.650377], [3.917485, 1.0917, 8.492351], [3.911642, 1.089414, 16.543327], [1.828031, 4.497804, 47.358722], [1.779515, 4.6053, 7.595729], [1.764995, 4.601394, 15.622304], [4.628015, 3.9402, 8.492351], [4.622671, 3.947914, 16.550255], [0.622016, 0.127844, 2.015909], [0.65418, 0.176827, 10.05505], [0.649707, 0.238698, 18.057844], [2.422445, 3.082285, 1.948432], [2.19432, 3.025327, 10.05505], [2.204938, 2.966966, 18.069844], [1.149147, 1.73473, 4.503458], [1.068985, 1.7568, 12.514371], [1.032704, 1.770897, 20.475823], [4.11414, 1.260683, 3.450954], [3.917485, 1.0917, 11.617749], [3.89403, 1.060409, 19.682288], [1.830117, 4.627119, 4.407835], [1.779515, 4.6053, 12.514371], [1.715101, 4.571128, 20.395416], [4.618781, 3.98442, 3.571628], [4.628015, 3.9402, 11.617749], [4.679816, 3.848715, 19.886941], [5.049669, 5.523937, 6.024179], [5.04282, 5.520173, 14.07707], [3.518396, 2.669789, 6.035297], [3.50268, 2.671673, 14.07707], [3.33893, 2.769011, 22.148996], [0.041257, 0.005079, 0.026689], [5.697, 0.0, 8.04404], [5.679821, -0.010187, 16.063051], [2.8485, 2.8485, 8.04404], [2.860038, 2.859666, 16.084237], [5.701482, 0.023618, 4.00147], [5.697, -0.0, 12.06606], [5.7425, 0.017147, 20.07272], [2.864455, 2.836593, 4.013134], [2.8485, 2.8485, 12.06606], [2.762215, 2.847905, 20.109712], [2.772884, 5.333032, 1.86877], [2.891847, 5.49618, 10.05505], [2.873562, 5.527546, 18.12311], [5.407282, 2.63328, 1.98798], [5.653653, 2.64768, 10.05505], [5.694286, 2.597114, 18.096303], [2.791112, 0.185044, 6.030242], [2.805153, 0.20082, 14.07707], [0.045566, 3.036779, 6.012806], [0.043347, 3.04932, 14.07707], [-0.141922, 3.16202, 21.915101], [1.432419, 1.52197, 23.901755], [1.359069, 1.550548, 31.726662], [1.588357, 1.316845, 39.561367], [4.18777, 1.386461, 24.37448], [4.129901, 1.336355, 32.063821], [4.364205, 1.562859, 39.901213], [4.062054, 1.332226, 0.314614], [1.576055, 4.318989, 23.884276], [1.572377, 4.324083, 31.733561], [1.350719, 4.090844, 39.550136], [4.304656, 4.182806, 24.366805], [4.343209, 4.109891, 32.07072], [4.113526, 4.33424, 39.891143], [4.524074, 4.024517, 0.362383], [0.331524, -0.038848, 26.117656], [0.249295, -0.007438, 33.923033], [0.259399, -0.092851, 41.76135], [2.599709, 2.867861, 26.066768], [2.625716, 2.835549, 33.871844], [2.617835, 2.785084, 41.697467], [1.483502, 1.442019, 28.169268], [1.430297, 1.400657, 35.967564], [1.40372, 1.391578, 43.81396], [4.332522, 1.402522, 27.81453], [4.27628, 1.401362, 35.656863], [4.318145, 1.396921, 43.483556], [1.473834, 4.231161, 28.198576], [1.428109, 4.244452, 35.962584], [1.473734, 4.223532, 43.808153], [4.309743, 4.29407, 27.830593], [4.274091, 4.245156, 35.651883], [4.23303, 4.235562, 43.454762], [5.299069, -0.206176, 22.089639], [5.482525, -0.016132, 29.877406], [5.455094, 5.653251, 37.696414], [5.437809, 5.572204, 45.536097], [3.114498, 2.81437, 29.941175], [3.078673, 2.810264, 37.747603], [3.151521, 2.803944, 45.590884], [5.684438, 0.062804, 24.101327], [5.699639, -0.018281, 31.898691], [5.705649, 0.015161, 39.737718], [2.851375, 2.910922, 24.145096], [2.851139, 2.830219, 31.898691], [2.850115, 2.87184, 39.71645], [2.759119, 2.811477, -0.053568], [5.555907, 0.00119, 27.969826], [5.700694, -0.025593, 35.809723], [5.703843, 0.158963, 43.675009], [2.70684, 2.855614, 28.029778], [2.852194, 2.822907, 35.809723], [2.856508, 3.005985, 43.61518], [2.825422, 5.701267, 26.101709], [2.851509, 5.645167, 33.908013], [2.854015, 5.812221, 41.715764], [5.658252, 2.85869, 26.076266], [5.699259, 2.802678, 33.909629], [5.702636, 2.943042, 41.721912], [2.809296, 0.180024, 22.159783], [2.816011, 0.029134, 29.921171], [2.85288, 0.000646, 37.711433], [2.874247, 0.105597, 45.507658], [5.659474, 2.857466, 29.902292], [5.70213, 2.843136, 37.709818], [-0.021184, 2.96109, 45.532006]]}}, "run_times": ["r²SCAN relaxation of a strained layer in the DFT code, 4 runs (20 atoms): 30 to 94 s each on 16 vCPUs (AMD EPYC, Intel Xeon).", "r²SCAN bands and permittivity of a strained layer in the DFT code, 2 runs (20 atoms): 56 to 204 s each on 16 vCPUs (AMD EPYC, Intel Xeon).", "r²SCAN, HSE06, dielectric-dependent hybrid and spin–orbit levels of a strained layer in the DFT code, 2 runs (20 atoms): 318 to 326 s each on 16 vCPUs (Intel Xeon).", "r²SCAN relaxation of the superlattice (120 atoms): 814 s on 16 vCPUs (Intel Xeon)."]}